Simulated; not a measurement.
{"step": "RuO(OH)* → RuO* + OH*", "face": "RuAl(110)", "about": "Part of a network of reactions for the thermal atomic layer deposition of RuAl on itself. The slab was cut from the crystal at rev-vdW-DF2's lattice (a = 2.993 Å), and is 6.3 Å thick, with its lowest 50% of atoms held and Al and Ru outermost. In rev-vdW-DF2 its surface energy is 42% above that of the lowest face that was tried, (100), at chemical potentials midway between those of the film's equilibria with its two neighbouring solids. In rev-vdW-DF2's tests of this slab with Cl, CO and an adatom, a finer k-mesh than the energies' moved an energy of adsorption by up to 0.007 eV (0.4%), a wider cell (where the site was the same) by 0.01 eV (0.6%), and more held layers by 0.05 eV (2.7%), where the percentages are of those energies' mean size. The clean slab has no moment in rev-vdW-DF2, but r²SCAN+rVV10 has a magnetic state that is 1 meV an atom lower, which isn't used.", "method": "Plane-wave PAW DFT in our DFT code. rev-vdW-DF2 made the structures and vibrations, from starts that learned potentials proposed, and r²SCAN+rVV10, optB88-vdW and RPBE are single points on those structures. optB88-vdW is close kin to rev-vdW-DF2, so their agreement shows little, and RPBE has no dispersion, so it binds large fragments too weakly. A star marks what is adsorbed. Each fragment is alone in its cell on a clean face, where a film that grows is crowded and rough. Energies are electronic, with no zero-point energy unless they say so. The slab is Al32Ru32, with its lowest 32 atoms held, in a cell of 1.01 nm² by 22.5 Å, with a dipole correction. Its k-mesh is 2×2 shifted for structures and 3×3 for energies, which are extrapolated from a Gaussian smearing of 0.2 eV. Each energy had a search for lower electronic states. rev-vdW-DF2's also tested for a magnet, and the other methods have spin only where it found one. Wavenumbers are with the slab held still, so by the reduced mass the stretch of a bond to one of its atoms is too low, by up to about half where that atom is much the lighter. Reactants and products are each at their lowest found, and apart, from runs that aren't among those timed here. Atoms count as bonded within 1.22 times the sum of their covalent radii plus 0.1 Å, and hollows of different stacking aren't told apart.", "search": "The learned potential PET-MAD began 18 scans and 40 guesses with the bonds half made, and refined the lowest, which it also tried at 24 other places. Another learned potential climbed from 32 copies of the lowest tops. DFT tried 4 of the lowest paths, and a lower one may exist. Moves between sites and conformers are taken to be faster than the step. One calculator jumped between all these structures, which is the likely cause of any warning on its trajectory's energy.", "known_errors": ["Against 15 barriers of small molecules on Ru, Rh, Ir and NiAl, derived from measurements (three are those of functionals that match molecular beams, one of them RPBE), the mean absolute error was 0.41 eV (46% of the mean size) in rev-vdW-DF2, 0.50 (55%) in r²SCAN+rVV10, 0.35 (39%) in optB88-vdW and 0.16 (18%) in RPBE. On average rev-vdW-DF2 put the 7 from the gas 0.56 eV (77%) too low, the 5 splittings on the surface 0.29 eV (31%) too low and the 3 recombinations 0.28 eV (22%) too high. In rev-vdW-DF2, 29 differences between them of over 0.2 eV (0.87 on average) were 58% off, and 86% had the right sign. So rev-vdW-DF2 missed our pass mark (0.2 eV and 25%, with differences under 50% off and 85% right in sign). RPBE met it. Trends between faces are barely tested. No measured case had a halogen, a precursor or a large ligand, or was on Mo or a silicide.", "In all 26 whole reactions that were checked against tabulated enthalpies (of metal halides, carbonyls and RuO₄), all four methods put the way from the gaseous precursor to the film too far uphill, by a mean 1.6 to 1.9 eV a molecule (47% to 57% of the mean size). Their spread doesn't show this error, and how it's shared among the steps is unknown.", "A random 162 steps were searched again on PET-MAD alone, about three times as hard and from another seed. In rev-vdW-DF2 its top was over 0.1 eV lower (about 14% of a typical barrier) in 24, and that much higher in 11. Only 10 of the lower ones were converged saddles that lead to the products, and those were at most 0.5 eV lower.", "As a test of the program alone, VASP made r²SCAN+rVV10 single points on the same structures for 1099 steps of smaller fragments without spin. Its barriers differed from our DFT code's by a mean 0.004 eV (0.6% of their mean size), and by at most 0.03."], "outcome": "The top is a saddle that was converged on DFT's forces, with a negative curvature along its mode. DFT relaxations from its two sides gave the structures before and after it. Those could stop at 0.05 eV/Å, so either may be a shelf and no true minimum.", "top_above_the_reactants_eV": {"rev-vdW-DF2": 0.6, "r²SCAN+rVV10": 0.55, "optB88-vdW": 0.63, "RPBE": 0.61, "range": "0.08 eV, 13% of their mean size (0.08 eV without RPBE)"}, "reaction_energy_eV": {"rev-vdW-DF2": 0.26, "r²SCAN+rVV10": 0.33, "optB88-vdW": 0.34, "RPBE": 0.03, "range": "0.31 eV, 129% of their mean size (0.08 eV without RPBE)", "signs": "too near zero to tell"}, "rates": {"about": "By transition-state theory, at kT/h over the highest in free energy of the top and the two sides, with no tunnelling, diffusion or count of equivalent paths. Where two fragments meet, a constant is per site, and is to be multiplied by both coverages. The adsorbate's atoms vibrate harmonically on a rigid slab, with imaginary modes and those under 50 cm⁻¹ raised to that, which understates the entropy of what is loosely bound.", "°C": [200, 300, 400], "forward": {"rev-vdW-DF2_zero_point_change_to_the_top_eV": -0.03, "rev-vdW-DF2_prefactor_over_the_top_at_300_°C_per_s": "6.4e+12", "log10_rate_constant_per_s": {"rev-vdW-DF2": [6.7, 7.8, 8.6], "r²SCAN+rVV10": [7.2, 8.2, 8.9], "optB88-vdW": [6.4, 7.6, 8.4], "RPBE": [6.6, 7.7, 8.5], "range": [0.8, 0.6, 0.5], "range_without_RPBE": [0.8, 0.6, 0.5]}}, "backward": {"rev-vdW-DF2_zero_point_change_to_the_top_eV": 0.01, "rev-vdW-DF2_prefactor_over_the_top_at_300_°C_per_s": "3.4e+11", "log10_rate_constant_per_s": {"rev-vdW-DF2": [7.8, 8.4, 8.9], "r²SCAN+rVV10": [9.1, 9.5, 9.8], "optB88-vdW": [8.4, 9.0, 9.3], "RPBE": [5.3, 6.3, 7.1], "range": [3.8, 3.2, 2.7], "range_without_RPBE": [1.3, 1.1, 0.9]}}}, "in_rev-vdW-DF2": {"apart": {"RuO(OH)*": "Ru to 3 Al and 2 Ru; O to 1 Al; O to 1 Al and 1 Ru", "RuO*": "Ru to 2 Al and 2 Ru", "OH*": "O to 2 Al"}, "along_the_path": {"before": {"eV_against_the_top_on_the_structures_mesh": -0.62, "parting_Ru1–O2_Å": 2.13, "bonded": "Ru to 3 Al and 2 Ru; O to 1 Al; O to 1 Al and 1 Ru"}, "top": {"eV_against_the_top_on_the_structures_mesh": 0.0, "parting_Ru1–O2_Å": 2.97, "bonded": "Ru to 2 Al and 2 Ru; O to 1 Al and 1 Ru (×2)"}, "after": {"eV_against_the_top_on_the_structures_mesh": -0.01, "parting_Ru1–O2_Å": 3.35, "bonded": "Ru to 2 Al and 2 Ru; O to 1 Al and 1 Ru (×2)"}}, "at_the_top": {"bonds_to_the_slab_Å": {"Ru1–Ru(s)": [2.25, 2.69], "Ru1–Al(s)": [2.46, 2.98], "O2–Al(s)": [1.84], "O2–Ru(s)": [2.38], "O4–Al(s)": [1.85], "O4–Ru(s)": [2.04]}, "own_bonds_Å": {"O2–H3": 0.98, "Ru1–O4": 1.97}, "bader_charge_e": -2.02, "bader_charges_e": {"Ru1": -0.08, "O2": -1.33, "H3": 0.55, "O4": -1.16}, "work_function_eV": {"clean": 4.91, "with_it": 4.58}, "d_band_centre_of_the_bonded_atoms_when_clean_eV": -0.83, "largest_move_of_a_slab_atom_Å": 0.32, "wavenumbers_cm-1": "35i 109 139 188 214 381 437 452 499 554 607 3614", "structure_Å": "Ru1 0.00 0.00 1.64; O2 -0.89 -2.84 1.73; H3 -0.97 -3.51 2.44; O4 -0.51 1.90 1.52; Al(s) 1.80 -0.53 0.05; Al(s) -1.77 1.89 0.16; Ru(s) 0.95 1.99 0.10; Ru(s) -0.99 -0.74 -0.24; Al(s) 0.16 -3.14 0.25; Ru(s) -2.52 -2.88 0.00"}}, "run_times": ["a search for a fragment's poses with the learned potential PET-MAD (68 atoms): 357 s on 16 vCPUs (AMD EPYC).", "a search for a step's saddles with the learned potential PET-MAD (68 atoms): 483 s on 16 vCPUs (AMD EPYC).", "rev-vdW-DF2 search for a saddle and its ends in our DFT code, with the learned potential PET-MAD choosing the steps, 2 runs (68 atoms): 450 to 1,014 s each on 16 vCPUs (AMD EPYC, Intel Xeon).", "rev-vdW-DF2 relaxation of a slab in our DFT code (64 atoms): 22 s on 16 vCPUs (AMD EPYC).", "rev-vdW-DF2 single point on a slab in our DFT code, with a search for lower electronic states, 3 runs (64 to 68 atoms): 40 to 566 s each on 16 vCPUs (Intel Xeon).", "r²SCAN+rVV10 single point on a slab in our DFT code, with a search for lower electronic states, 2 runs (64 to 68 atoms): 60 to 182 s each on 16 vCPUs (AMD EPYC, Intel Xeon).", "optB88-vdW single point on a slab in our DFT code, with a search for lower electronic states, 2 runs (64 to 68 atoms): 61 to 159 s each on 16 vCPUs (Intel Xeon).", "RPBE single point on a slab in our DFT code, with a search for lower electronic states, 2 runs (64 to 68 atoms): 22 to 44 s each on 16 vCPUs (Intel Xeon).", "searches for saddles and their ends with a learned potential, and not DFT (68 atoms): 5 s on one shared H100.", "rev-vdW-DF2 force constants of an adsorbate by finite differences in our DFT code (68 atoms): 212 s on 16 vCPUs (AMD EPYC)."]}